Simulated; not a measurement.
{"what": "The passage of one Se atom through graphene with a four-atom hole (one C and its three neighbours).", "series": ["Non-metal atoms through graphene with a four-atom hole (one C and its three neighbours) (the atom changes)", "Se atoms through openings in graphene (the opening changes)"], "method": "Plane-wave PAW DFT in VASP 6.6.1, with Gaussian smearing of 0.05 eV, and a correction of the energy for the cell's dipole. Structures, and every value that names no other method, are from r²SCAN+rVV10 on a shifted 2×2 k-mesh, at its own lattice constant. Structures, paths and vibrations are on quicker settings (450 eV, coarser grids and softer datasets), and the values under energies are single points at 500 eV. At each minimum and top the next lower total moment was tried too. So was the next higher, if the free guest and the empty sheet have that much, if moments were opposed, or if the gap for turning a spin was under 1.2 eV. Where a low-lying state had two or more unpaired electrons on separate atoms, one start with those opposed was tried as well. The values of HSE06+D3(BJ), rev-vdW-DF2, RPBE+D3(0) are single points at those structures, from r²SCAN+rVV10's lowest spin state and any of another total within 0.4 eV, and not their own minima or saddles. D3 is added by the library dftd3, with no three-body term. Each value under energies includes the change that r²SCAN+rVV10 gave on a shifted 4×4 k-mesh. The periodic cell is neutral, with one guest, and the sheet free-standing, with no substrate or field. Spin is collinear, with no spin–orbit coupling. Energies are static, with no zero-point or thermal terms, except where they say so.", "search": "The learned potential PET-MAD-S 1.6 proposed the structures: it dropped the atom on up to ten spots of each face (or of one, where they're alike) and put it at 16 random places in the sheet, all within 3.1 Å of the defect's middle, and relaxed 4 ways through, of which 1 had its minima relaxed in DFT. The minima and tops given here were then relaxed in r²SCAN+rVV10, with every atom free and the cell fixed, by our own optimiser. A hop's images were roughly relaxed across it, each with a spring to its proposed place, and its saddle was then converged with no spring. A saddle's order was tested only in the guest's own vibrations. The atom was also dropped into the widest channel in r²SCAN+rVV10 itself, and straight over the potential's best landing if that lay within the sheet and no other drop had reached it. The potential disfavours an unbonded atom, so DFT also tried it in the widest straight channel, which promised no lower way. The path is the lowest over all those hops, which may be joined through copies by symmetry. Hops that looked far lower than the highest weren't climbed. No path was tried on which the atom stays behind in place of one of the sheet's, or carries one away, so a lower route may exist.", "lab_check": "This kind missed its only measured barrier: r²SCAN+rVV10 gives 4.2 eV for H through flat graphene, four times the 1.0 eV that one lab infers for it (Sun et al., arXiv:1912.09220), perhaps of another process. H's binding to graphene is within 3% of a value inferred from its lifetime on graphite, and Si's bond in graphene's vacancy within 4% of its imaged length. Six of seven observed sites or moments are right. The exception is H on h-BN, which is seen on B in a thin film, and here rests unbonded. Nothing is checked for the chalcogenides, or for a barrier at a defect.", "known_errors": "The search can miss a lower path or minimum. Two random cases that were searched again, harder and from another seed, gave the same within 1 meV, which is too few to say how often. The cell's size is still untested for atoms. The other functionals are at the main one's lattice constant, so part of their spread is strain. In graphene and h-BN, RPBE gains about 0.8 eV for each Å by which the sheet's bonds lengthen in all, which can be most of a low barrier, and rev-vdW-DF2 a third of that. ", "definitions": "A minimum counts if the guest has pulled none of the sheet's atoms from its place and lies within 3.9 Å of the defect's axis, or else only where no other was found. A landing is the lowest such one that an atom dropped from that side relaxed into, which can lie within the sheet, or any lower one on the paths at over 0.5 Å from the middle on that side, if the way from there has the same top. A barrier is the path's top over that landing, so it leaves out the energy to get away again afterwards. The binding energy is the free atom's and the empty sheet's, less that of the deepest minimum that counts, which needn't lie on the path. A height is over the sheet's middle plane, as that lies about the atom. ", "doubts": ["Some of these results are doubtful; see the notes after them."], "empty_sheet": {"cell": "C68", "lattice_constant_A": 2.456, "faces_are_alike": true, "widest_straight_channel_radius_to_the_nuclei_A": 2.25, "buckling_A": 0.0, "cell_moment_muB": {"r²SCAN+rVV10": 1.0, "HSE06+D3(BJ)": 1.0, "rev-vdW-DF2": 0.01, "RPBE+D3(0)": 0.01}, "about_the_moments": "On the finer k-mesh r²SCAN+rVV10 gives the cell 1.22 μB, so these moments come partly from the coarser one.", "about": "It was relaxed from the lowest form that an earlier search, in our DFT code, had found from starts near the plain cut. One whose atoms have hopped to other sites could be lower.", "largest_move_as_the_opening_relaxed_A": 0.43}, "free_atom_moment_muB": {"r²SCAN+rVV10": 2.0, "HSE06+D3(BJ)": 2.0, "rev-vdW-DF2": 2.0, "RPBE+D3(0)": 2.0}, "outcome": "In r²SCAN+rVV10 the top lies 3.3 eV under the free atom, so the barrier and any rate are only those of moving between two bound sites, and not of getting free. In r²SCAN+rVV10 the opening holds the atom 3.5 eV more tightly than the perfect sheet's face does, so getting away costs more than passing.", "energies": {"barrier_from_above_eV": {"r²SCAN+rVV10": 0.4, "HSE06+D3(BJ)": 0.34, "rev-vdW-DF2": 0.51, "RPBE+D3(0)": 0.74}, "binding_energy_eV": {"r²SCAN+rVV10": 3.74, "HSE06+D3(BJ)": 3.88, "rev-vdW-DF2": 3.52, "RPBE+D3(0)": 2.89}, "top_over_the_free_atom_eV": {"r²SCAN+rVV10": -3.34, "HSE06+D3(BJ)": -3.54, "rev-vdW-DF2": -3.0, "RPBE+D3(0)": -2.15}, "deepest_minimum_over_an_adatom_on_the_perfect_sheet_eV": {"r²SCAN+rVV10": -3.54, "HSE06+D3(BJ)": -3.66, "rev-vdW-DF2": -3.27, "RPBE+D3(0)": -2.67}, "top_over_an_adatom_on_the_perfect_sheet_eV": {"r²SCAN+rVV10": -3.14, "HSE06+D3(BJ)": -3.32, "rev-vdW-DF2": -2.76, "RPBE+D3(0)": -1.93}}, "agreement": {"barrier_from_above": "The 4 functionals span 0.40 eV (100% of r²SCAN+rVV10's value), and agree on the sign.", "binding_energy": "The 4 functionals span 0.99 eV (26% of r²SCAN+rVV10's value), and agree on the sign.", "top_over_the_free_atom": "The 4 functionals span 1.39 eV (42% of r²SCAN+rVV10's value), and agree on the sign.", "note": "At the top the sheet's bonds are 0.24 Å shorter in all than at the landing. By a fit across our cases, that alone raises RPBE+D3(0)'s value by about 0.2 eV, as the sheet isn't at its own lattice constant, so the spread here isn't that of the fully relaxed methods."}, "the_guest's_vibrations_per_cm": {"about": "Harmonic, and negative where imaginary. The sheet is held still, so the top's lowest, which is taken as the one along the path, can be real. Those under about 100, or 200 for H, are within the noise.", "at_the_landing_from_above": [110, 295, 311], "at_the_top": [-51, 321, 383]}, "what_zero_point_energy_would_add_to_the_barrier_eV": 0.0, "rates": {"about": "Passages a second of an atom at the upper landing, by harmonic transition-state theory with no tunnelling: the prefactor times exp(−barrier/kT). The prefactor has only the guest's own vibrations and zero-point energy, with the sheet held still and soft or imaginary modes taken as at least 50 cm⁻¹, so it's rough, by a factor of ten or more. It leaves out getting away on the far side, and the atom's leaving, pairing or etching the sheet by easier ways.", "at_25_C": {"log10_of_the_prefactor_per_s": 12.4, "log10_of_the_rate_per_s": {"r²SCAN+rVV10": 5.6, "HSE06+D3(BJ)": 6.6, "rev-vdW-DF2": 3.7, "RPBE+D3(0)": -0.1}, "spread_in_decades": 6.8}, "at_400_C": {"log10_of_the_prefactor_per_s": 12.4, "log10_of_the_rate_per_s": {"r²SCAN+rVV10": 9.4, "HSE06+D3(BJ)": 9.8, "rev-vdW-DF2": 8.6, "RPBE+D3(0)": 6.8}, "spread_in_decades": 3.0}}, "landing_from_above": {"height_A": 1.01, "nearest_neighbours_A": {"C": [1.84, 1.84]}, "moment_in_the_guest's_paw_sphere_muB": 0.0, "guest_bader_charge_e": 0.51, "largest_move_of_a_sheet_atom_A": 0.62, "sheet_bonds_opened": ["C–C from 1.74 to 2.68 Å"], "cell_moment_muB": 0}, "top_of_the_path": {"height_A": 0.0, "nearest_neighbours_A": {"C": [1.79, 1.79]}, "moment_in_the_guest's_paw_sphere_muB": 0.0, "guest_bader_charge_e": 0.67, "largest_move_of_a_sheet_atom_A": 0.49, "sheet_bonds_opened": ["C–C from 1.74 to 2.71 Å"], "cell_moment_muB": 0, "energy_of_deforming_the_sheet_alone_eV": 2.02}, "held_in_the_widest_channel": {"about": "In r²SCAN+rVV10 on the quicker settings, with the atom held at the height at which that is narrowest, and all else roughly relaxed on a spring. It needn't be a minimum or a saddle.", "over_the_free_atom_eV": -1.25}, "path": {"about": "From above to below, in r²SCAN+rVV10 on the quicker settings and the coarser mesh. Energies count from the landing from above, and the images' include the smearing's entropy. Images are only roughly relaxed, on springs, and can lie a few per cent over a saddle. Of two humps in a hop that mirror each other only one was climbed.", "steps": [{"minimum_eV": 0.0, "height_A": 1.01, "nearest_neighbours_A": {"C": [1.84, 1.84]}}, {"hop": "climbed", "top_eV": 0.44, "images_height_A": [1.01, 0.63, -0.0, -0.63, -1.01], "images_eV": [0.0, 0.16, 0.44, 0.16, 0.0], "images_cell_moment_muB": [0.0, 0.0, 0.0, 0.0, 0.0]}, {"minimum_eV": 0.0, "height_A": -1.01, "nearest_neighbours_A": {"C": [1.84, 1.84]}}], "crosses_this_far_from_the_axis_A": 0.9}, "structures": {"about": "Cartesian positions in Å, from r²SCAN+rVV10, of the guest and then of 24 of the sheet's atoms about its way.", "cell": [[14.737, 0.0, 0.0], [-7.368, 12.762, 0.0], [0.0, 0.0, 14.0]], "empty": ["C -0.87 2.08 0.00", "C -1.16 3.49 0.00", "C 1.37 -1.79 0.00", "C 2.45 -2.76 0.00", "C 2.23 -0.29 0.00", "C 3.61 -0.74 0.00", "C 0.87 2.08 0.00", "C 2.08 1.20 0.00", "C 0.00 4.28 0.00", "C 1.16 3.50 0.00", "C 3.71 -2.14 0.00", "C 3.50 2.02 0.00", "C -4.85 -0.02 0.00", "C -3.61 -0.74 0.00", "C -2.44 -4.19 0.00", "C -1.20 -4.86 0.00", "C -3.71 -2.14 0.00", "C -2.45 -2.76 0.00", "C -2.24 -0.29 0.00", "C -3.50 2.02 0.00", "C -2.09 1.21 0.00", "C 0.00 -4.04 0.00", "C -1.37 -1.79 0.00", "C 0.00 -2.41 0.00"], "landing_from_above": ["Se -0.92 -0.53 1.17", "C -0.98 2.19 0.01", "C -1.19 3.58 -0.05", "C 1.42 -1.93 0.02", "C 2.51 -2.82 -0.05", "C 2.23 -0.33 0.01", "C 3.60 -0.77 -0.01", "C 0.84 2.09 0.01", "C 2.04 1.18 0.01", "C 0.00 4.32 -0.05", "C 1.14 3.50 -0.01", "C 3.75 -2.16 -0.05", "C 3.47 2.00 -0.01", "C -4.88 0.03 0.07", "C -3.64 -0.65 0.26", "C -2.41 -4.24 0.08", "C -1.18 -4.94 -0.01", "C -3.62 -2.09 0.29", "C -2.38 -2.82 0.26", "C -2.46 0.13 0.40", "C -3.61 2.16 -0.05", "C -2.30 1.49 0.09", "C 0.07 -4.20 -0.04", "C -1.11 -2.19 0.40", "C 0.14 -2.73 0.09"], "top_of_the_path": ["Se -0.78 -0.45 0.00", "C -1.02 2.23 0.00", "C -1.20 3.61 0.00", "C 1.42 -1.99 0.00", "C 2.52 -2.84 0.00", "C 2.25 -0.32 0.00", "C 3.61 -0.77 0.00", "C 0.85 2.11 0.00", "C 2.05 1.18 0.00", "C 0.00 4.34 0.00", "C 1.14 3.51 0.00", "C 3.76 -2.17 0.00", "C 3.47 2.00 0.00", "C -4.89 0.04 0.00", "C -3.64 -0.65 0.00", "C -2.41 -4.26 0.00", "C -1.18 -4.95 0.00", "C -3.61 -2.08 0.00", "C -2.38 -2.83 0.00", "C -2.47 0.14 0.00", "C -3.63 2.19 0.00", "C -2.35 1.54 0.00", "C 0.08 -4.24 0.00", "C -1.11 -2.21 0.00", "C 0.16 -2.80 0.00"]}, "notes_on_the_results": {"doubts": ["1 of the proposed minima didn't relax in DFT, and could be lower."]}, "run_times": ["r²SCAN+rVV10 relaxations of the perfect sheet's unit in VASP, at eight lattice constants (2 atoms): 292 s on 8 vCPUs (AMD EPYC).", "r²SCAN+rVV10 relaxation in VASP, with any trials of other spin states, 4 runs (68 to 69 atoms): 2,326 to 23,324 s each on 16 vCPUs (AMD EPYC, Intel Xeon).", "a search for resting places and paths, by the learned potential PET-MAD-S 1.6 (69 atoms): 609 s on 8 vCPUs (AMD EPYC).", "r²SCAN+rVV10 relaxation of one image across its path, in VASP, 5 runs (69 atoms): 822 to 6,056 s each on 16 vCPUs (AMD EPYC, Intel Xeon).", "r²SCAN+rVV10 search for a saddle in VASP, with the guest's vibrations and any trials of other spin states there (69 atoms): 2,385 s on 16 vCPUs (Intel Xeon).", "single points in VASP, with any trials of other spin states, by r²SCAN+rVV10, rev-vdW-DF2, RPBE+D3(0), 3 runs (68 to 69 atoms): 6,012 to 9,181 s each on 16 vCPUs (AMD EPYC).", "single points in VASP, with any trials of other spin states, by r²SCAN+rVV10, HSE06+D3(BJ), 3 runs (68 to 69 atoms): 4,957 to 8,887 s each on 32 vCPUs (AMD EPYC, Intel Xeon).", "single points in VASP, with any trials of other spin states, by r²SCAN+rVV10 (68 atoms): 7,946 s on 16 vCPUs (AMD EPYC).", "the guest's vibrations by finite differences, in r²SCAN+rVV10, in VASP (69 atoms): 824 s on 16 vCPUs (AMD EPYC).", "single points in VASP, with any trials of other spin states, by r²SCAN+rVV10, rev-vdW-DF2, RPBE+D3(0) (1 atoms): 511 s on 8 vCPUs (AMD EPYC).", "single points in VASP, with any trials of other spin states, by r²SCAN+rVV10, HSE06+D3(BJ) (1 atoms): 389 s on 8 vCPUs (AMD EPYC).", "single points in VASP, with any trials of other spin states, by r²SCAN+rVV10 (1 atoms): 141 s on 8 vCPUs (AMD EPYC)."]}